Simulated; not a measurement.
{"formula": "LaSc3Al8", "space_group": "P3m1", "property": "plasma frequency and Fermi velocity", "method": {"name": "r²SCAN", "program": "The DFT code and BoltzTraP2 26.3.1", "known_error": "In our tests on 28 metals, its plasma frequencies missed the measured ones by 13% in the median and were mostly too high, most of all in the magnets Fe and FeSn, at 1.7 and 2.6 times the measured."}, "notes": ["BoltzTraP2 interpolated the bands from 806 irreducible k-points. The sums over the Fermi surface are at 300 K, without spin–orbit coupling. The plasma frequency is Drude's, unscreened. All electrons are taken to have one mean free path λ, which isn't calculated. Correlations that make electrons heavier are left out."], "caution": "The crystal's structure or ground state is in some doubt; see the notes after the results.", "structure": {"cell": {"a": 5.425, "c": 9.031}, "sites": [["La", "1a", 0, 0, 0], ["Sc", "1a", 0, 0, 0.3681], ["Sc", "1b", "1/3", "2/3", 0.4989], ["Sc", "1b", "1/3", "2/3", 0.8563], ["Al", "1c", "2/3", "1/3", 0.4376], ["Al", "1c", "2/3", "1/3", 0.93], ["Al", "3d", 0.4965, 0.5035, 0.1961], ["Al", "3d", 0.837, 0.163, 0.6754]], "relaxed_in": "r²SCAN", "starting_structure": "a calculated one from the Alexandria database"}, "values": {"plasma_frequency_eV": 3.38, "rms_fermi_velocity_1e5_m_per_s": 3.9, "resistivity_times_mean_free_path_1e-16_ohm_m2": 18.1, "lowest_plasma_frequency_eV": 3.29, "highest_plasma_frequency_eV": 3.57, "resistivity_times_mean_free_path_along_best_axis_1e-16_ohm_m2": 17.6, "resistivity_times_mean_free_path_along_worst_axis_1e-16_ohm_m2": 18.4}, "ground_state": {"method": "r²SCAN", "program": "dft", "energy_above_hull_meV_per_atom": 46, "magnetic_order": "none"}, "notes_on_the_results": {"notes": ["The plasma frequency is 3.29 eV in the ab plane and 3.57 along c, with a root mean square of 3.38. On their own k-mesh, these sums have 0.55 states per eV and atom at the Fermi level.", "The resistivity times λ is 18.4 × 10⁻¹⁶ Ω m² in the ab plane and 17.6 along c, with a harmonic mean of 18.1.", "The remaining notes are on the crystal's structure and ground state.", "Another structure of this formula, one from Alexandria in space group R3m, lies 8 meV per atom below the crystal."]}, "run_times": {"this_property": ["r²SCAN single point with band energies (12 atoms, 243 k-points, bands at 44 k-points): 40 s on 4 vCPUs (Intel Xeon).", "r²SCAN single point with band energies, 6 runs (12 atoms, 243 k-points): from 11 s (bands at 320 k-points) to 26 s (bands at 294 k-points) on 16 vCPUs, summing to 99 s.", "BoltzTraP2, band interpolation and Boltzmann transport, 4 runs (12 atoms, 7 bands): from 3 s (44 irreducible k-points) to 6 s (806 irreducible k-points) on 4 vCPUs (AMD EPYC), summing to 16 s.", "Together these used 30 vCPU-minutes."]}}